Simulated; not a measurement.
{"formula": "Co3Ti(PO4)4", "space_group": "Pm", "property": "effective masses", "method": {"name": "r²SCAN+U without spin–orbit coupling or phonons, as the bare bands' conductivity masses, averaged over each edge's carriers at 300 K", "program": "The DFT code and BoltzTraP2 26.3.1"}, "notes": ["A carrier's mass is the harmonic mean over directions.", "The distance to the next band is the least at one k-point, among the states within 0.1 eV of the edge.", "The moments are held in their order, which a real crystal may have lost at 300 K. Another order, even of nearly the same energy, can halve or double a heavy mass.", "Values are capped at 50 mₑ. A heavier mass is only rough, and the interpolation's noise can make it far too light.", "These masses can depend strongly on the U, and with the same U two codes differed by a quarter in one of our tests. Real carriers in such a crystal may hop as small polarons, which are left out.", "The remaining notes are on the crystal's structure and ground state.", "In our tests on oxides, the gap in r²SCAN with a U missed measured ones by 0.5 eV on average, and was about as often too wide as too narrow.", "r²SCAN+U can choose the wrong magnetic order, or give one to a crystal that really has none."], "caution": "Some of these results are doubtful; see the notes after them.", "values": {"electron_mass_mₑ": 20, "electron_masses_by_direction_mₑ": {"along a": 12, "along b": 15, "along c": "over 50"}, "electron_density_of_states_mass_mₑ": 10, "effective_density_of_conduction_states_at_300_K_per_cm3": 8.5e+20, "distance_to_the_next_conduction_band_of_its_spin_eV": 0.0, "hole_mass_mₑ": 18, "hole_masses_by_direction_mₑ": {"along a": 8.0, "along b": 23, "along c": "over 50"}, "hole_density_of_states_mass_mₑ": 8.5, "effective_density_of_valence_states_at_300_K_per_cm3": 6.2e+20, "distance_to_the_next_valence_band_of_its_spin_eV": 0.26}, "structure": {"cell": {"a": 4.798, "b": 5.805, "c": 9.795, "beta": 91.22}, "sites": [["Co", "1a", 0, 0, 0], ["Co", "1a", 0.4038, 0, 0.4971], ["Co", "1b", 0.5221, 0.5, 0.0486], ["Ti", "1b", 0.9136, 0.5, 0.5501], ["P", "1a", 0.5546, 0, 0.1781], ["P", "1a", 0.8836, 0, 0.6831], ["P", "1b", 0.0693, 0.5, 0.8716], ["P", "1b", 0.3316, 0.5, 0.3665], ["O", "1a", 0.1921, 0, 0.6672], ["O", "1a", 0.2395, 0, 0.1509], ["O", "1a", 0.6189, 0, 0.3279], ["O", "1a", 0.8075, 0, 0.8348], ["O", "1b", 0.1216, 0.5, 0.7163], ["O", "1b", 0.2897, 0.5, 0.2143], ["O", "1b", 0.6406, 0.5, 0.4069], ["O", "1b", 0.7571, 0.5, 0.8896], ["O", "2c", 0.1791, 0.299, 0.4408], ["O", "2c", 0.2217, 0.2943, 0.9415], ["O", "2c", 0.6986, 0.207, 0.1031], ["O", "2c", 0.7378, 0.2098, 0.6097]], "relaxed_in": "r²SCAN+U (U = 2.3 eV on Co and 1.4 eV on Ti)", "starting_structure": "a calculated one from the Alexandria database"}, "ground_state": {"method": "r²SCAN+U", "program": "dft", "energy_above_hull_meV_per_atom": 47, "magnetic_order": "antiferromagnetic", "kind_of_order_is_decided_in_this_method": false}, "notes_on_the_results": {"notes": ["Electrons: 12.5 mₑ along a, 15.0 along b and over 1900 along c, with a harmonic mean of 20.3. Their density-of-states mass, with all bands and valleys, is 10.4 mₑ. At the edge's own wavevector, the next band of its spin lies 0.17 eV higher. Among the states within 0.1 eV of the edge, that vertical distance falls to zero.", "Holes: 8.02 mₑ along a, 22.8 along b and over 100000 along c, with a harmonic mean of 17.8. Their density-of-states mass, with all bands and valleys, is 8.46 mₑ. At the edge's own wavevector, the next band of its spin lies 0.49 eV lower. Among the states within 0.1 eV of the edge, that vertical distance falls to about 0.26 eV.", "The gap of these bands, 0.78 eV, is well under HSE06's, 1.70, but HSE06 can overstate the gaps of such compounds, so either may be the nearer.", "The magnetic cell is twice as large as the crystal's primitive cell. That folds the bands, so the next band can be the same one, brought from another wavevector.", "The remaining notes are on the crystal's structure and ground state.", "Against the structure on which the magnetic orders were first compared, the lowest one's relaxation strains the crystal by up to 1.2% and shifts atoms by up to 0.08 Å."], "on_the_method": {"known_error": "We have no test on magnets or on bands as narrow as its electrons' and holes', whose masses depend strongly on the functional and the U, and whose real carriers often hop as small polarons."}}, "run_times": {"this_property": ["r²SCAN+U single point with band energies, 7 runs (48 atoms, 84 k-points, spin-polarised): from 43 s (bands at 1 k-point) to 4.9 min (bands at 160 k-points) on 16 vCPUs (AMD EPYC), summing to 20 min.", "BoltzTraP2, band interpolation and Boltzmann transport (48 atoms, 16 bands, 106 irreducible k-points): 6 s on 4 vCPUs (AMD EPYC).", "Together these used 5.3 vCPU-hours."]}}